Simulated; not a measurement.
{"formula": "Ba8BiSb3I4", "space_group": "R-3m", "property": "orbital make-up of the electronic states", "method": {"name": "r²SCAN+rVV10, with Löwdin's projections of the states", "program": "our DFT code", "known_error": "In our tests on 61 crystals, our DFT code and VASP agreed within 0.05 eV on a centre and 1 point on a share nine times in ten, but another choice of orbitals often changes a share by 10 to 60% of itself, and typically moves a centre by 0.1 eV, or by 0.3 for an early metal's d and 0.7 for a metal's p."}, "notes": ["Our DFT code projects the states on free atoms' orbitals, made orthogonal by Löwdin's method, and our own script averages over energy, so counts and shares are approximate.", "A shell's centre is the mean energy of the middle 80% of its filled states, over all its element's atoms, and its marks are the means around their 10% and 90% points. Its count includes its share of the bonds, so a formally empty shell has one too.", "Energies are from the valence-band top, and states are counted down to −17 eV. A shell may have gaps between its marks, so its centre is a mean and needn't be a level. Weight in a distant band can pull a mark far out, and the centre too.", "The shares of the highest filled and the lowest empty state are means over any states that are degenerate with them. Those within 0.3 eV can differ, since a flatter band nearby can outweigh that state.", "The rest of the states lies in shells that aren't named, such as most elements' outer s, or in no orbital, as between the atoms. Most metals' empty p shells aren't projected on, so their neighbours' counts and shares take in part of that weight.", "The empty d shell of Ba is projected on for the shares, and not for the counts.", "The d shell of Ba is wide enough to take in part of the neighbours' states, so its weight in the filled states can be too high.", "These states are calculated without spin–orbit coupling, which would split Ba 5p, Bi 6p, I 5p and Sb 5p, and could mix or swap the make-up of the band edges.", "The remaining notes are on the crystal's structure and ground state.", "The ground state's two gaps alone don't show whether spin–orbit coupling has inverted the bands.", "Without spin–orbit coupling, the gap in r²SCAN+rVV10 of a compound of Pb, Bi or Po can be far wider than the real one, as it is in PbTe and Bi₂Te₃.", "With spin–orbit coupling a gap in r²SCAN+rVV10 is usually too narrow, unless the bands are inverted, so it needn't be nearer the real one than the gap without."], "structure": {"cell": {"a": 10.129, "c": 24.539}, "sites": [["Ba", "6c", 0, 0, 0.2603], ["Ba", "18h", 0.1656, 0.8344, 0.5933], ["Bi", "3a", 0, 0, 0], ["Sb", "9e", 0.5, 0, 0], ["I", "3b", 0, 0, 0.5], ["I", "9d", 0.5, 0, 0.5]], "relaxed_in": "r²SCAN+rVV10", "starting_structure": "a calculated one from the Alexandria database"}, "values": {"filled_shells": {"Ba 5p": {"electrons_per_atom": 6.0, "centre_eV": -13.33, "lower_mark_eV": -13.6, "upper_mark_eV": -13.1}, "Bi 6s": {"electrons_per_atom": 1.8, "centre_eV": -8.89, "lower_mark_eV": -9.6, "upper_mark_eV": -8.9}, "Bi 6p": {"electrons_per_atom": 5.0, "centre_eV": -0.38, "lower_mark_eV": -1.0, "upper_mark_eV": -0.1}, "Sb 5s": {"electrons_per_atom": 1.8, "centre_eV": -7.33, "lower_mark_eV": -7.7, "upper_mark_eV": -7.3}, "Sb 5p": {"electrons_per_atom": 5.0, "centre_eV": -0.49, "lower_mark_eV": -1.0, "upper_mark_eV": -0.2}, "I 5p": {"electrons_per_atom": 5.7, "centre_eV": -3.79, "lower_mark_eV": -4.1, "upper_mark_eV": -3.6}}, "shares_within_0.3_eV_of_the_valence_band_top_percent": {"Sb 5p": 44, "Ba 5d": 29, "Bi 6p": 23, "I 5p": 1, "the rest": 3}, "shares_within_0.3_eV_of_the_conduction_band_bottom_percent": {"Ba 5d": 93, "Sb 5p": 1, "I 5p": 1, "the rest": 5}, "shares_of_the_highest_filled_state_percent": {"Bi 6p": 43, "Ba 5d": 27, "Sb 5p": 25, "I 5p": 4, "the rest": 2}, "shares_of_the_lowest_empty_state_percent": {"Ba 5d": 96, "the rest": 4}}, "ground_state": {"method": "r²SCAN+rVV10", "program": "our DFT code", "energy_above_hull_meV_per_atom": 0, "magnetic_order": "none"}, "notes_on_the_results": {"notes": ["The highest energy at which Ba 5p holds most of the states is −12.96 eV, and the next band begins 4.00 eV above that."]}, "run_times": {"this_property": ["Our DFT code, r²SCAN+rVV10 single point with density of states, 2 runs (16 atoms, 3×3×3 k-mesh, 7×7×7 k-mesh for the density of states): 62 to 75 s each on 16 vCPUs (Intel Xeon).", "Of these, the runs added for the analysis of the shells (methods run: r²SCAN+rVV10) used 17 vCPU-minutes.", "Of these, the runs added for the analysis of the band edges (methods run: r²SCAN+rVV10) used 20 vCPU-minutes.", "A calculation may also rest on runs that weren't added for it."]}}